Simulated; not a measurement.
{"material": "Ta2Si", "space_group": "I4/mcm (140)", "method": "Plane-wave PAW DFT in our DFT code, on a perfect, fully ordered crystal, which may really be disordered, or stable only at another pressure or temperature. The main method, r²SCAN, relaxed it at 0 K within its space group, and searched its primitive cell for a lower electronic or magnetic state. Its Fermi surface is in r²SCAN, PBEsol, LAK (the meta-GGA of Lebeda, Aschebrock and Kümmel), HSE06 and r²SCAN with spin–orbit coupling, all from that structure and any moments, with no further search. Spin–orbit coupling is left out unless it's named. The interpolated bands were cut into sheets at a row of energies, for a thermal mean at 295 K, and Chambers's formula was summed over the electrons' semiclassical orbits on them, without magnetic breakdown. Except in any section on phonons, the scattering isn't calculated. Every state is assumed to have either the same mean free path λ or the same relaxation time, whose size then cancels from the weak-field Hall coefficient. In r²SCAN, PBEsol, LAK and HSE06 the sheets are the program's coarser ones, since the run with the usual ones failed. The Hall tensors for assumed scattering in r²SCAN, PBEsol, LAK and HSE06, at 295 K, and any bands' parts of them, come instead from further runs, in which our own code summed the weak-field limit of Chambers's formula over the sheets' triangles, with no orbits. Those sheets were cut at the usual accuracy, though in r²SCAN, PBEsol, LAK and HSE06 without the program's optional refinement.", "definitions": "The Hall tensor R is that of E = (R B) × J, and is negative for electrons. Its mean is a third of its trace. The Hall density is 1/|eR|, from that mean, and counts the carriers only for a single round pocket. ρλ is the resistivity times an equal path, and its mean is that of the mean conductivity. The Hall mobility is the size of the mean R over the mean resistivity, so in an anisotropic metal it mixes directions. It's left out where the anisotropy is extreme, or puts it above the mobility for every choice of axes. The ballistic conductance is per area of the named plane. x lies along a, y in the plane of a and b, and z at right angles to both.", "tests": "Our tests, as shares of a Hall tensor's largest component (or of 0.5e-10 m³/C, if that is more), for assumed scattering: in the main method, finer meshes and sheets moved about 4,000 metals' tensors at 0 K by a median 0.3%, about one in 100 by over 10%, and the worst by 56%. Our own sum over the triangles stands in for the orbits where the usual sheets failed, where ρλ differs over tenfold between directions, or where the tensors at 0 and 295 K lie very far apart. In PBEsol, VASP with BoltzTraP2 repeated 131 cells of up to 8 atoms within a median 2.5% for equal paths and 5% for equal times, though a tenth were over about 20% off, and the worst 73%. The finer settings moved the mean transverse magnetoresistance at 100 T nm by a median 0.3% of itself and up to 20%, where it's over 0.001%. HSE06's k-mesh is twice as coarse as the others', and neither it nor the phonons' meshes were tested.", "lab_check": "Our Hall coefficients missed their lab check, which was fixed beforehand for equal paths. In 15 nonmagnetic compounds at room temperature, two of them silicides and none an aluminide, the main method's differed from the measured ones by a median 59%, with one sign wrong, and 5 of 14 elements' signs were wrong too. For equal times the compounds' differed by 57%, with no sign wrong. With the phonons' own scattering they differed by 39%, with no sign wrong, in the 14 that gave a value. Most of the measurements are of films or were read off figures, and three doubtful ones were left out. Other studies of three of our worst misses, which we looked for only afterwards, differ from those used by up to tenfold and lie nearer to ours, so these figures may overstate our errors up to twofold.", "series": ["The Si–Ta system: Hall coefficients", "Crystals in I4/mcm with 2 Si and 4 X in the primitive cell: Hall coefficients", "Crystals in I4/mcm with 4 Ta and 2 X in the primitive cell: Hall coefficients"], "doubts": ["Some of these results are doubtful; see the notes after them."], "with_the_phonons'_scattering": {"method": "The linearised Boltzmann equation was solved at 295 K, at each functional's own 0 K lattice and without spin–orbit coupling, with harmonic phonons and their couplings from density-functional perturbation theory. It leaves out thermal expansion, anharmonicity, defects and all other scattering. The mean free path is ρλ over the resistivity, averaged over three axes.", "by_method": {"r²SCAN": {"Hall_coefficient_1e-10_m3_C": {"field along a": -3.3, "field along c": -10.2, "mean": -5.59}, "resistivity_uohm_cm": {"along a": 42.8, "along c": 27.9, "mean": 36.4}, "mean_free_path_nm": 4.5, "Hall_mobility_cm2_V_s": 15.0, "cell_lengths_A": [6.166, 6.166, 5.051]}}, "the_resistivity's_lab_check": "This method missed its lab check. At room temperature the main method differed from the measured phonon-limited resistivities of 10 compounds by a factor of 1.6 on average (7 too low). Studies of one compound can differ by 70%. It differed from 16 less certain values, most of which include defects' resistance, by a factor of 1.9 on average (15 too low)."}, "Hall_coefficient_at_295_K_for_assumed_scattering_1e-10_m3_C": {"r²SCAN": {"equal_mean_free_paths": {"field along a": -0.77, "field along c": -6.38, "mean": -2.64}, "equal_relaxation_times": {"field along a": -3.15, "field along c": -9.63, "mean": -5.31}}, "PBEsol": {"equal_mean_free_paths": {"field along a": -1.44, "field along c": -7.98, "mean": -3.62}, "equal_relaxation_times": {"field along a": -3.66, "field along c": -10.6, "mean": -5.97}}, "LAK": {"equal_mean_free_paths": {"field along a": 0.289, "field along c": -3.3, "mean": -0.907}, "equal_relaxation_times": {"field along a": -2.41, "field along c": -6.99, "mean": -3.94}}, "HSE06": {"equal_mean_free_paths": {"field along a": 0.56, "field along c": -4.44, "mean": -1.11}, "equal_relaxation_times": {"field along a": -2.41, "field along c": -8.3, "mean": -4.38}}, "r²SCAN with spin–orbit coupling": {"equal_mean_free_paths": {"field along a": -3.85, "field along c": -14.3, "mean": -7.35}, "equal_relaxation_times": {"field along a": -6.23, "field along c": -17.6, "mean": -10.0}}}, "its_mean_for_equal_paths": {"sign": "All 5 methods with a value have it negative, though they share that assumption.", "range_across_methods_1e-10_m3_C": 6.44, "as_percent_of_their_mean_size": 210.0}, "from_that_mean": {"r²SCAN": {"sign": "as of electrons", "Hall_density_1e22_per_cm3": 2.36, "Hall_density_per_atom": 0.378, "Hall_mobility_for_each_nm_of_path_cm2_V_s": 1.59}, "PBEsol": {"sign": "as of electrons", "Hall_density_1e22_per_cm3": 1.72, "Hall_density_per_atom": 0.276, "Hall_mobility_for_each_nm_of_path_cm2_V_s": 2.08}, "LAK": {"sign": "as of electrons", "Hall_density_1e22_per_cm3": 6.88, "Hall_density_per_atom": 1.1, "Hall_mobility_for_each_nm_of_path_cm2_V_s": 0.563}, "HSE06": {"sign": "as of electrons", "Hall_density_1e22_per_cm3": 5.63, "Hall_density_per_atom": 0.902, "Hall_mobility_for_each_nm_of_path_cm2_V_s": 0.67}, "r²SCAN with spin–orbit coupling": {"sign": "as of electrons", "Hall_density_1e22_per_cm3": 0.849, "Hall_density_per_atom": 0.136, "Hall_mobility_for_each_nm_of_path_cm2_V_s": 3.14}}, "by_band_in_r²SCAN_for_equal_paths": {"about": "The bands near the Fermi level, upwards in energy, but for those with next to no part. Two that a screw axis sticks together on a face of the zone count as one.", "bands": [{"percent_of_the_conductivity": 7.7, "part_of_the_mean_Hall_coefficient_1e-10_m3_C": 1.92}, {"percent_of_the_conductivity": 33.6, "part_of_the_mean_Hall_coefficient_1e-10_m3_C": 2.54}, {"percent_of_the_conductivity": 58.6, "part_of_the_mean_Hall_coefficient_1e-10_m3_C": -7.08}, {"percent_of_the_conductivity": 0.0, "part_of_the_mean_Hall_coefficient_1e-10_m3_C": -0.021}]}, "magnetoresistance": {"about": "The rise of the resistivity in a field, in % and to no finer than 0.001, for equal paths. It depends only on the field times the path. A mean is over fields and currents along x, y and z. These values have no lab check.", "transverse_mean": {"r²SCAN": {"100 T nm": 2.5, "1000 T nm": 62.0}, "PBEsol": {"100 T nm": 3.0, "1000 T nm": 68.0}, "LAK": {"100 T nm": 2.3, "1000 T nm": 57.0}, "HSE06": {"100 T nm": 2.2, "1000 T nm": 58.0}, "r²SCAN with spin–orbit coupling": {"100 T nm": 1.4, "1000 T nm": 52.0}}, "longitudinal_mean": {"r²SCAN": {"100 T nm": 1.4, "1000 T nm": 25.0}, "PBEsol": {"100 T nm": 1.6, "1000 T nm": 27.0}, "LAK": {"100 T nm": 1.1, "1000 T nm": 19.0}, "HSE06": {"100 T nm": 1.2, "1000 T nm": 20.0}, "r²SCAN with spin–orbit coupling": {"100 T nm": 0.77, "1000 T nm": 15.0}}, "in_r²SCAN_at_100_T_nm": {"field along x": {"current along x": 1.5, "current along y": 2.7, "current along z": 2.3}, "field along y": {"current along x": 2.7, "current along y": 1.5, "current along z": 2.3}, "field along z": {"current along x": 2.5, "current along y": 2.5, "current along z": 1.1}}}, "Fermi_surface": {"r²SCAN": {"rho_lambda_1e-16_ohm_m2": {"along a": 18.1, "along c": 14.3, "mean": 16.6}, "mean_speed_1e5_m_s": 4.46, "ballistic_conductance_1e15_S_m2": {"(001)": 0.497, "(100)": 0.413, "(110)": 0.418, "(101)": 0.465, "(111)": 0.466}}, "PBEsol": {"rho_lambda_1e-16_ohm_m2": {"along a": 19.0, "along c": 14.8, "mean": 17.4}, "mean_speed_1e5_m_s": 4.12, "ballistic_conductance_1e15_S_m2": {"(001)": 0.472, "(100)": 0.393, "(110)": 0.393, "(101)": 0.448, "(111)": 0.446}}, "LAK": {"rho_lambda_1e-16_ohm_m2": {"along a": 17.8, "along c": 13.5, "mean": 16.1}, "mean_speed_1e5_m_s": 4.84, "ballistic_conductance_1e15_S_m2": {"(001)": 0.522, "(100)": 0.42, "(110)": 0.429, "(101)": 0.479, "(111)": 0.482}}, "HSE06": {"rho_lambda_1e-16_ohm_m2": {"along a": 18.2, "along c": 14.0, "mean": 16.5}, "mean_speed_1e5_m_s": 5.41, "ballistic_conductance_1e15_S_m2": {"(001)": 0.506, "(100)": 0.411, "(110)": 0.418, "(101)": 0.466, "(111)": 0.469}}, "r²SCAN with spin–orbit coupling": {"rho_lambda_1e-16_ohm_m2": {"along a": 26.1, "along c": 19.4, "mean": 23.4}, "mean_speed_1e5_m_s": 4.2, "ballistic_conductance_1e15_S_m2": {"(001)": 0.358, "(100)": 0.285, "(110)": 0.291, "(101)": 0.334, "(111)": 0.334}}}, "at_0_K": {"Hall_coefficient_1e-10_m3_C": {"r²SCAN": {"equal_mean_free_paths": {"field along a": -0.258, "field along c": -6.24, "mean": -2.25}, "equal_relaxation_times": {"field along a": -3.34, "field along c": -9.92, "mean": -5.53}}}, "largest_change_of_a_component_with_finer_meshes_and_sheets_in_r²SCAN": {"equal_mean_free_paths": {"1e-10_m3_C": 0.005, "percent_of_the_largest_component": 0.1}, "equal_relaxation_times": {"1e-10_m3_C": 0.017, "percent_of_the_largest_component": 0.2}}}, "copper_calculated_likewise": {"Hall_coefficient_at_295_K_1e-10_m3_C": {"with_the_phonons'_scattering": {"r²SCAN": -0.399, "PBEsol": -0.389, "RPBE": -0.477}, "equal_mean_free_paths": {"r²SCAN": -0.357, "PBEsol": -0.358, "LAK": -0.35, "HSE06": -0.375}, "equal_relaxation_times": {"r²SCAN": -0.452, "PBEsol": -0.453, "LAK": -0.444, "HSE06": -0.472}}, "transverse_magnetoresistance_at_100_T_nm_percent": {"r²SCAN": 0.027, "PBEsol": 0.027, "LAK": 0.027, "HSE06": 0.028}}, "structure_in_r²SCAN": {"conventional_cell": {"lengths_A": [6.166, 6.166, 5.0513], "angles_deg": [90.0, 90.0, 90.0]}, "primitive_vectors_A": [[-3.083, 3.083, 2.5257], [3.083, -3.083, 2.5257], [3.083, 3.083, -2.5257]], "fractional_sites": [["Ta", 0.1635, 0.3365, 0.5], ["Ta", 0.3365, 0.8365, 0.1729], ["Ta", 0.8365, 0.6635, 0.5], ["Ta", 0.6635, 0.1635, 0.8271], ["Si", 0.75, 0.75, 0.0], ["Si", 0.25, 0.25, 0.0]]}, "notes_on_the_results": {"doubts": ["In HSE06 the program warned of a possible lower state, with a gap or unpaired spins, though true metals can get that warning too. None was searched for.", "In r²SCAN its bands' parts of the mean Hall coefficient for equal paths nearly cancel, so unequal scattering could change even its sign."]}, "run_times": ["r²SCAN relaxation of the crystal, with a search for lower electronic states, in our DFT code (6 atoms): 246 s on 16 vCPUs (AMD EPYC).", "r²SCAN Fermi sheets at 295 K, with their orbits in a magnetic field, in our DFT code, in which at least one calculation stopped for want of memory: 89 s on 16 vCPUs (AMD EPYC).", "r²SCAN Fermi sheets at 295 K, with their orbits in a magnetic field, in our DFT code (6 atoms): 39 s on 16 vCPUs (AMD EPYC).", "r²SCAN Fermi sheets at 0 K, with their orbits in a magnetic field, in our DFT code, 2 runs (6 atoms): 18 to 43 s each on 16 vCPUs (AMD EPYC).", "PBEsol Fermi sheets at 295 K, with their orbits in a magnetic field, in our DFT code, in which at least one calculation stopped for want of memory: 151 s on 16 vCPUs (Intel Xeon).", "PBEsol Fermi sheets at 295 K, with their orbits in a magnetic field, in our DFT code (6 atoms): 29 s on 16 vCPUs (AMD EPYC).", "LAK Fermi sheets at 295 K, with their orbits in a magnetic field, in our DFT code, in which at least one calculation stopped for want of memory: 96 s on 16 vCPUs (AMD EPYC).", "LAK Fermi sheets at 295 K, with their orbits in a magnetic field, in our DFT code (6 atoms): 33 s on 16 vCPUs (AMD EPYC).", "HSE06 Fermi sheets at 295 K, with their orbits in a magnetic field, in our DFT code, in which at least one calculation stopped for want of memory: 141 s on 16 vCPUs (AMD EPYC).", "HSE06 Fermi sheets at 295 K, with their orbits in a magnetic field, in our DFT code (6 atoms): 33 s on 16 vCPUs (AMD EPYC).", "r²SCAN with spin–orbit coupling Fermi sheets at 295 K, with their orbits in a magnetic field, in our DFT code (6 atoms): 120 s on 16 vCPUs (AMD EPYC).", "r²SCAN phonons and their Hall coefficient, in our DFT code (6 atoms): 2,358 s on 32 vCPUs (Intel Xeon).", "r²SCAN Fermi sheets at 295 K, for the sum over their triangles, in our DFT code (6 atoms): 23 s on 16 vCPUs (AMD EPYC).", "PBEsol Fermi sheets at 295 K, for the sum over their triangles, in our DFT code (6 atoms): 39 s on 16 vCPUs (Intel Xeon).", "LAK Fermi sheets at 295 K, for the sum over their triangles, in our DFT code (6 atoms): 82 s on 16 vCPUs (Intel Xeon).", "HSE06 Fermi sheets at 295 K, for the sum over their triangles, in our DFT code (6 atoms): 54 s on 16 vCPUs (AMD EPYC)."]}